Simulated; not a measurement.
{"formula": "Ba2FeTiO6", "space_group": "Fm-3m", "property": "electric field gradients and quadrupole couplings", "method": {"name": "r²SCAN+U (U = 2.5 eV on Fe and 1.4 eV on Ti)", "program": "dft", "known_error": "In our tests on 74 crystals, none a known magnet or with a U, 83 quadrupole couplings lay typically 10% from the measured ones, but small ones can be far off, and in four salts with nearly degenerate d orbitals Fe's Mössbauer splittings were mostly 1.6 to 3 times too large."}, "notes": ["The gradients are for atoms at rest. Vzz is the tensor's principal value of largest size. A coupling is the size of eQVzz/h, for the isotope's tabulated quadrupole moment Q (Stone, IAEA, INDC(NDS)-0833, 2021).", "The remaining notes are on the crystal's structure and ground state.", "In our tests on oxides, the gap in r²SCAN with a U missed measured ones by 0.5 eV on average, and was about as often too wide as too narrow.", "r²SCAN+U can choose the wrong magnetic order, or give one to a crystal that really has none."], "caution": "The crystal's structure or ground state is in some doubt; see the notes after the results.", "values": {"sites": {"Ba": {"Vzz_1e21_V_per_m2": 0.71, "asymmetry": 0.0, "isotope": "137Ba", "quadrupole_coupling_size_MHz": 4.03, "highest_NQR_line_MHz": 2.02}, "Fe": {"Vzz_1e21_V_per_m2": -0.2, "asymmetry": 0.0}, "Ti": {"Vzz_1e21_V_per_m2": 0.67, "asymmetry": 0.0, "isotope": "49Ti", "quadrupole_coupling_size_MHz": 4.01, "highest_NQR_line_MHz": 0.86}, "O": {"Vzz_1e21_V_per_m2": 11.9, "asymmetry": 0.01, "Vzz_axis": "along ⟨100⟩ (along its bonds to Fe and Ti)", "isotope": "17O", "quadrupole_coupling_size_MHz": 7.35, "highest_NQR_line_MHz": 2.2}}}, "structure": {"cell": {"a": 7.977}, "sites": [["Ba", "8c", 0.25, 0.25, 0.25], ["Fe", "4a", 0, 0, 0], ["Ti", "4b", 0.5, 0.5, 0.5], ["O", "24e", 0.249, 0, 0]], "relaxed_in": "r²SCAN+U (U = 2.5 eV on Fe and 1.4 eV on Ti)", "starting_structure": "a calculated one from the Alexandria database"}, "ground_state": {"method": "r²SCAN+U", "program": "dft", "energy_above_hull_meV_per_atom": 53, "magnetic_order": "ferromagnetic", "kind_of_order_is_decided_in_this_method": false}, "notes_on_the_results": {"notes": ["Among the atoms of O, Vzz lies along 3 different directions.", "By Löwdin's projections, O's p orbital along the axis of Vzz holds 1.48 electrons, and the two across it 1.73 each on average. These counts move charge from anions to cations, so they compare only between sites with like neighbours, and to about 0.03 electron. In our tests such counts followed large changes of a gradient, but not always those of about 10%.", "The gradients are those of the magnetic state, whose order, uneven filling of the orbitals or slight distortion can give a site a gradient or an asymmetry that the structure's symmetry forbids. Where it makes a site's atoms differ, the largest is given. Vzz runs from +4.9 to +11.9 at O, from −0.35 to +0.71 at Ba and from −0.20 to +0.06 at Fe. An NQR line leaves out the hyperfine field of that order, which would split it.", "The remaining notes are on the crystal's structure and ground state.", "The crystal lies 53 meV per atom above another structure of this formula, one from our own calculations in space group R3m.", "The magnetic order is undecided, since an order that lay near or below parallel spins in rougher runs has no final run on this structure.", "A distortion to a lower symmetry shifts atoms by up to 0.08 Å, which is averaged out in the structure that is given."]}, "run_times": {"this_property": ["r²SCAN+U single point with electric field gradients (20 atoms, 196 k-points, spin-polarised): 22 s on 16 vCPUs (Intel Xeon).", "r²SCAN+U single point (20 atoms, 196 k-points, spin-polarised): 26 s on 16 vCPUs (Intel Xeon).", "Together these used 13 vCPU-minutes."]}}